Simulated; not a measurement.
{"formula": "NiPt2", "space_group": "Cmcm", "property": "orbital make-up of the electronic states", "method": {"name": "r²SCAN, with Löwdin's projections of the states", "program": "our DFT code", "known_error": "In our tests on 61 crystals, our DFT code and VASP agreed within 0.05 eV on a centre and 1 point on a share nine times in ten, but another choice of orbitals often changes a share by 10 to 60% of itself, and typically moves a centre by 0.1 eV, or by 0.3 for an early metal's d and 0.7 for a metal's p."}, "notes": ["Our DFT code projects the states on free atoms' orbitals, made orthogonal by Löwdin's method, and our own script averages over energy, so counts and shares are approximate.", "A shell's centre is the mean energy of the middle 80% of its filled states, over all its element's atoms, and its marks are the means around their 10% and 90% points. Its count includes its share of the bonds, so a formally empty shell has one too.", "Energies are from the Fermi level, and states are counted down to −12 eV. A shell may have gaps between its marks, so its centre is a mean and needn't be a level. Weight in a distant band can pull a mark far out, and the centre too.", "Densities of states are of both spins, and are converged to about 5%, except beside narrow peaks and in dips. Those at the Fermi level are averaged over about 0.1 eV, so beside a steep edge they take in its tail.", "The rest of the states lies in shells that aren't named, such as most elements' outer s, or in no orbital, as between the atoms. Most metals' empty p shells aren't projected on, so their neighbours' counts and shares take in part of that weight.", "These states are calculated without spin–orbit coupling, which would split Pt 5d.", "The remaining notes are on the crystal's structure and ground state.", "r²SCAN can give a metal moments that are too large, or that the real one lacks, and can choose the wrong order."], "caution": "The crystal's structure or ground state is in some doubt; see the notes after the results.", "structure": {"cell": {"a": 3.718, "b": 11.616, "c": 3.877}, "sites": [["Ni", "4c", 0, 0.0816, 0.25], ["Pt", "4c", 0, 0.4218, 0.25], ["Pt", "4c", 0, 0.7432, 0.25]], "relaxed_in": "r²SCAN", "starting_structure": "a calculated one from the Alexandria database"}, "values": {"filled_shells": {"Ni 3d": {"electrons_per_atom": 8.7, "centre_eV": -2.1, "lower_mark_eV": -4.3, "upper_mark_eV": -0.6}, "Pt 5d": {"electrons_per_atom": 9.0, "centre_eV": -3.64, "lower_mark_eV": -6.2, "upper_mark_eV": -0.9}}, "states_at_the_fermi_level_per_eV_per_atom": 0.97, "mean_states_per_eV_per_atom_in_ranges_from_the_fermi_level": {"−1.5 to 0 eV": 1.45, "−0.3 to 0 eV": 0.94, "0 to 0.3 eV": 1.02, "0 to 1.5 eV": 0.62}, "shares_at_the_fermi_level_percent": {"Pt 5d": 49, "Ni 3d": 44, "the rest": 7}, "states_at_the_fermi_level_per_eV_per_atom_of_its_element": {"Ni 3d": 1.28, "Pt 5d": 0.7}}, "ground_state": {"method": "r²SCAN", "program": "our DFT code", "energy_above_hull_meV_per_atom": 28, "magnetic_order": "ferromagnetic"}, "notes_on_the_results": {"notes": ["Within 1.5 eV of the Fermi level the density of states, per eV and atom and averaged over about 0.1 eV, is highest (1.82) at −1.35 eV. Within 1.5 eV of the Fermi level it is lowest (0.28) at the upper end of that range.", "The remaining notes are on the crystal's structure and ground state.", "The crystal lies 28 meV per atom above another structure of this formula, one from Alexandria in space group I4/mmm."]}, "run_times": {"this_property": ["Our DFT code, r²SCAN single point with density of states (6 atoms, 900 k-points, 6,137-point k-mesh for the density of states, spin-polarised): 58 s on 16 vCPUs (AMD EPYC)."]}}